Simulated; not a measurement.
{"formula": "W2Rh3Pt3", "space_group": "Pm", "property": "optical response and colour of a metal", "method": {"name": "r²SCAN", "program": "dft", "known_error": "In our tests on 21 metals, its reflectance near 633 nm missed the measured one by 4 percentage points in the median, but by 19 to 28 in copper, TiN and AuAl₂, and in an earlier test by 38 in VN."}, "notes": ["The spectrum is that of independent particles, without local fields or spin–orbit coupling. The free electrons' damping isn't calculated, but taken as 0.1 eV. The transitions between bands are smeared by 0.1 eV, and their lifetimes, which would smooth peaks and dips, are left out.", "A reflectance is a flat surface's at normal incidence, and the colour is that of its mirror reflection in daylight. They and ε are means over polarisations. The film is free-standing and has that mean ε, and the sunlight is AM1.5G. The sphere is far smaller than the wavelength, and a value for a range is a mean over photon energy.", "The lowest plasmon is taken as the first energy at which ε₁ rises through zero with an ε₂ under 2, or under 5 if that zero is sharp."], "values": {"unscreened_plasma_energy_of_free_electrons_eV": 3.23, "least_unscreened_plasma_energy_over_polarisations_eV": 3.0, "polarisation_of_plasmon_and_onset": "in the direction in which the crystal conducts best", "lowest_plasmon_eV": null, "interband_onset_eV": null, "reflectance_percent": {"450 nm": 64, "550 nm": 60, "633 nm": 60, "650 nm": 60}, "permittivity_at_633_nm": {"ε1": 14, "ε2": 38}, "interband_ε2": {"0.5 eV": 83, "0.75 eV": 52, "1 eV": 44, "1.25 eV": 37, "1.5 eV": 39, "2 eV": 38, "3 eV": 37, "5 eV": 9.3}, "colour_CIELAB": {"L*": 82, "a*": 0, "b*": -3, "C*": 3}, "sunlight_absorbed_by_an_opaque_piece_percent": 38, "daylight_through_a_10_nm_film_percent": 10, "width_of_hyperbolic_range_eV": 0.0, "absorption_of_a_small_sphere_in_water_um2_per_um3": {"400 to 700 nm": 6.2, "700 to 1350 nm": 3.0}, "mean_interband_ε2_from_800_to_2500_nm": 48}, "structure": {"cell": {"a": 5.486, "b": 4.447, "c": 5.518, "beta": 119.49}, "sites": [["W", "1a", 0, 0, 0], ["W", "1b", 0.3309, 0.5, 0.6811], ["Rh", "1a", 0.004, 0, 0.5106], ["Rh", "1a", 0.4984, 0, 1], ["Rh", "1b", 0.8405, 0.5, 0.6824], ["Pt", "1a", 0.5011, 0, 0.5131], ["Pt", "1b", 0.3295, 0.5, 0.1742], ["Pt", "1b", 0.8371, 0.5, 0.1776]], "relaxed_in": "r²SCAN", "starting_structure": "a calculated one from the Open Quantum Materials Database"}, "ground_state": {"method": "r²SCAN", "program": "dft", "energy_above_hull_meV_per_atom": 37, "magnetic_order": "none"}, "notes_on_the_results": {"notes": ["The free electrons' plasma energy is 3.23 eV (3.4 at 13° from c, 3.3 at 17° from a and 3.0 along b). The plasmon is given for light polarised in the direction in which the crystal conducts best. That polarisation's ε₁ first rises through zero at 0.79 eV, but with an ε₂ of 49 that is too damped to count as a plasmon. That polarisation has no plasmon up to 24 eV.", "For light polarised in the direction in which the crystal conducts best, the ε₂ of the transitions between bands is already over 1 at 0.3 eV, the lowest energy that is looked at, so no onset is given.", "The absorption of a small sphere of it in water has no strong, clear peak between 0.5 and 5 eV, but rises to 48 μm² per μm³ by 5 eV. The sphere's plasmon needs ε₁ near −3.5 and a small ε₂.", "From 2.60 eV to 2.89 eV, ε₁ is negative for one polarisation and positive for another, and that is the widest of several such stretches. But to count as hyperbolic it has to be larger in size than ε₂ in both, and no such range is 0.05 eV wide. Within that stretch it comes nearest at 2.77 eV, where ε is −4.6 + 41i along b and 4.8 + 41i at 59° from c."]}, "run_times": {"this_property": ["r²SCAN single point with independent-particle optics (8 atoms, 504 k-points, 252-point k-mesh for the optics, 145 bands, k·p interpolation between the k-points): 3.0 min on 4 vCPUs (AMD EPYC)."]}}